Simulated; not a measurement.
{"formula": "CsMgI3", "space_group": "P6_3/mmc", "property": "orbital make-up of the electronic states", "method": {"name": "r²SCAN+rVV10, with Löwdin's projections of the states", "program": "our DFT code", "known_error": "In our tests on 61 crystals, our DFT code and VASP agreed within 0.05 eV on a centre and 1 point on a share nine times in ten, but another choice of orbitals often changes a share by 10 to 60% of itself, and typically moves a centre by 0.1 eV, or by 0.3 for an early metal's d and 0.7 for a metal's p."}, "notes": ["Our DFT code projects the states on free atoms' orbitals, made orthogonal by Löwdin's method, and our own script averages over energy, so counts and shares are approximate.", "A shell's centre is the mean energy of the middle 80% of its filled states, over all its element's atoms, and its marks are the means around their 10% and 90% points. Its count includes its share of the bonds, so a formally empty shell has one too.", "Energies are from the valence-band top, and states are counted down to −17 eV. A shell may have gaps between its marks, so its centre is a mean and needn't be a level. Weight in a distant band can pull a mark far out, and the centre too.", "The shares of the highest filled and the lowest empty state are means over any states that are degenerate with them. Those within 0.3 eV can differ, since a flatter band nearby can outweigh that state.", "The empty d shell of Cs isn't projected on, so the other atoms' shares take in part of that weight.", "These states are calculated without spin–orbit coupling, which would split Cs 5p and I 5p.", "The remaining notes are on the crystal's structure and ground state.", "The gap of a halide in r²SCAN+rVV10 is typically 25 to 35% too narrow, by our tests."], "caution": "Some of these results are doubtful; see the notes after them.", "values": {"filled_shells": {"Cs 5p": {"electrons_per_atom": 6.0, "centre_eV": -7.61, "lower_mark_eV": -7.6, "upper_mark_eV": -7.6}, "I 5p": {"electrons_per_atom": 5.7, "centre_eV": -1.46, "lower_mark_eV": -3.0, "upper_mark_eV": -0.4}}, "shares_within_0.3_eV_of_the_valence_band_top_percent": {"I 5p": 99, "the rest": 1}, "shares_within_0.3_eV_of_the_conduction_band_bottom_percent": {"I 5p": 14, "the rest": 86}, "shares_of_the_highest_filled_state_percent": {"I 5p": 100}, "shares_of_the_lowest_empty_state_percent": {"I 5p": 10, "the rest": 90}}, "structure": {"cell": {"a": 8.163, "c": 6.942}, "sites": [["Cs", "2c", "1/3", "2/3", 0.25], ["Mg", "2a", 0, 0, 0], ["I", "6h", 0.8347, 0.6694, 0.25]], "relaxed_in": "r²SCAN+rVV10", "starting_structure": "a calculated one from the Open Quantum Materials Database"}, "ground_state": {"method": "r²SCAN+rVV10", "program": "our DFT code", "energy_above_hull_meV_per_atom": 0, "magnetic_order": "none"}, "notes_on_the_results": {"notes": ["The highest energy at which Cs 5p holds most of the states is −7.51 eV, and the next band begins 3.50 eV above that.", "The rest of the states lies in shells that aren't named, such as most elements' outer s, or in no orbital, as between the atoms. At the conduction-band bottom it is so large that the named shells are a poor description. Most metals' empty p shells aren't projected on, so their neighbours' counts and shares take in part of that weight.", "The remaining notes are on the crystal's structure and ground state.", "The crystal's relaxation began in space group C2/m with 10 atoms in the primitive cell, and ended within 0.03 Å of the higher symmetry of space group P6_3/mmc.", "Learned potentials relaxed some other structures of this formula and put them higher, and DFT didn't calculate them, so one may still be lower."]}, "run_times": {"this_property": ["Our DFT code, r²SCAN+rVV10 single point with density of states (10 atoms, 4×4×4 k-mesh, 8×8×8 k-mesh for the density of states): 51 s on 16 vCPUs (Intel Xeon)."]}}